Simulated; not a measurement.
{"formula": "CsNpWO6", "space_group": "Imma", "property": "band gap", "method": {"name": "HSE06, without phonons or spin–orbit coupling", "program": "dft", "known_error": "We have no test on such magnets, and in our tests on four magnetic dioxides of actinides HSE06 missed the measured gap by 0.3 eV on average."}, "notes": ["The least direct gap is taken within one spin.", "HSE06 with spin–orbit coupling isn't set up here for magnets.", "Spin–orbit coupling, which is left out, splits a partly filled f shell, and may change this gap markedly.", "Coordinates of k are in the reciprocal axes of the conventional cell.", "The remaining notes are on the crystal's structure and ground state.", "A partly filled 5f shell has several states in r²SCAN, and a calculation can end in one that is up to 0.1 eV per atom above the lowest, with another gap and another ranking of the magnetic orders.", "The ground state's moments on neptunium are the spins alone, without the orbital moments that spin–orbit coupling brings. The real moments on neptunium, and their order, may be quite different, or they may vanish.", "r²SCAN puts the filled 5f levels of neptunium too high and the empty ones too low, so the real gap may be much wider than r²SCAN's, as it was by 1.5 to 2 eV in our tests of three dioxides.", "The ground state's two gaps alone don't show whether spin–orbit coupling has inverted the bands.", "r²SCAN can choose the wrong magnetic order, or give one to a crystal that really has none."], "caution": "The crystal's structure or ground state is in some doubt; see the notes after the results.", "values": {"band_gap_eV": 2.08, "gap_type": "indirect", "valence_top_at": "Γ", "conduction_bottom_at": "zone-boundary point k = (0, 0.5, 0.5)", "least_direct_gap_eV": 2.21, "least_direct_gap_at": "zone-boundary point k = (0, 0.5, 0.5)", "band_gap_with_spin_orbit_eV": null}, "structure": {"cell": {"a": 7.41, "b": 7.811, "c": 10.816}, "sites": [["Cs", "4e", 0, 0.25, 0.6147], ["Np", "4a", 0, 0, 0], ["W", "4c", 0.25, 0.25, 0.25], ["O", "4e", 0, 0.25, 0.2968], ["O", "4e", 0, 0.25, 0.9284], ["O", "16j", 0.2026, 0.0769, 0.13]], "relaxed_in": "r²SCAN", "starting_structure": "a calculated one from the Alexandria database"}, "ground_state": {"method": "r²SCAN", "program": "dft", "energy_above_hull_meV_per_atom": 39, "band_gap_eV": 0.34, "band_gap_with_spin_orbit_eV": 0.15, "magnetic_order": "ferromagnetic", "kind_of_order_is_decided_in_this_method": false}, "notes_on_the_results": {"notes": ["Both edges belong to the majority spin.", "The remaining notes are on the crystal's structure and ground state.", "The magnetic order is undecided, since the lowest states are too close to rank with confidence.", "The gap depends on the order: in r²SCAN and on the same k-points, another state, with opposed spins and no net moment, has a gap that is 0.32 eV wider."]}, "run_times": {"this_property": ["HSE06 single point with band energies, 2 runs (18 atoms, 3×3×3 k-mesh, bands at 7 k-points, spin-polarised): 5.4 to 7.2 min each on 16 vCPUs (Intel Xeon).", "PBEsol+U single point, 2 runs (18 atoms, 2×2×2 k-mesh, spin-polarised): 19 to 97 s each on 4 vCPUs (Intel Xeon).", "PBEsol+U search for the lowest filling of the orbitals (18 atoms, 2×2×2 k-mesh, spin-polarised, light settings): 2.1 min on 4 vCPUs (Intel Xeon).", "Together these used 3.6 vCPU-hours."]}}